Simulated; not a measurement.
{"formula": "Y3GaC3", "space_group": "Pmma", "property": "Bader charges", "method": {"name": "r²SCAN, with Bader's analysis of the density", "program": "our DFT code", "known_error": "In our tests on over 100 crystals, our DFT code's and VASP's mean charges of an element differed by 0.01 e in the median, and by about 0.3 e at most, in perchlorates, where our DFT code's match a calculation with all the electrons."}, "notes": ["Sites are numbered by element in the order of the structure's list, and are given only where an element's atoms differ by 0.05 e or more.", "A Bader charge is not an oxidation state: in a salt it's usually smaller, and in an alloy it also counts how the atoms share the space.", "Our own script averages the atoms' charges, and gives any maximum of the density on a bond between two like atoms of a non-metal or metalloid to those atoms.", "Electrons between the atoms, as in an electride, count as an atom's unless the density has a maximum there."], "values": {"mean_charges_e": {"Y": 1.75, "Ga": -0.86, "C": -1.46}, "charges_of_unlike_sites_e": {"Y1": 1.85, "Y2": 1.7, "C1": -2.03, "C2": -1.18}, "mean_basin_volumes_Å3": {"Y": 15.9, "Ga": 27.9, "C": 16.2}}, "structure": {"cell": {"a": 7.071, "b": 3.579, "c": 9.822}, "sites": [["Y", "2e", 0.25, 0, 0.0435], ["Y", "4j", 0.0109, 0.5, 0.3058], ["Ga", "2e", 0.25, 0, 0.4995], ["C", "2e", 0.25, 0, 0.2924], ["C", "4j", 0.0085, 0.5, 0.9333]], "relaxed_in": "r²SCAN", "starting_structure": "a calculated one, made by putting other elements into a structure from the Materials Project or the Crystallography Open Database and relaxing it with the learned potential PET-OMat"}, "ground_state": {"method": "r²SCAN", "program": "our DFT code", "energy_above_hull_meV_per_atom": 6, "magnetic_order": "none"}, "run_times": {"this_property": ["Our DFT code, r²SCAN single point with Bader charges (14 atoms, 352 k-points): 16 s on 16 vCPUs (AMD EPYC)."]}}